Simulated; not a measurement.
{"formula": "MnVO3", "space_group": "Pnma", "property": "magnetic ground state among collinear orders", "method": {"name": "r²SCAN", "program": "dft", "known_error": "On oxides and halides that come out as metals without a U in our tests, it told rightly whether a magnet has a net moment or is an antiferromagnet in 25 of 44, and gave moments to 32 of 38 that have no magnetic order. Its competing phases and elements may have used any of our builds. Put on one zero, their energies agreed within 0.13 meV per atom in nine of ten, but about one magnetic run in fifty ended in another state."}, "notes": ["The moments are spins alone, and a site's is that within a sphere whose radius is about 0.4 of its atom's shortest bond.", "The polarisation is averaged over about 0.1 eV.", "A real form can lie above another if it is made at high pressure or temperature. DFT can also misrank two forms, as r²SCAN puts rutile above anatase, and hcp Co above bcc.", "Without a U, r²SCAN can turn an insulating oxide or halide with moments into a metal.", "r²SCAN can give a metal moments that are too large, or that the real one lacks, and can choose the wrong order."], "caution": "Some of these results are doubtful; see the notes after them.", "values": {"magnetic_order": "ferromagnetic", "kind_of_order_is_decided_in_this_method": false, "net_moment_μB_per_formula_unit": 6.0, "magnetisation_T": 1.43, "site_moments_μB": {"Mn": 4.01, "V": 1.01}, "spin_polarisation_at_fermi_level_percent": 100, "whole_band_gap_of_the_insulating_spin_eV": 3.19, "list_of_orders": [{"order": "parallel spins", "energy_meV_per_magnetic_atom": 0}, {"order": "spins opposed in 1/4 of the Mn–V pairs at 2.98 Å, 1/4 at 3.10 Å, none of the V–V pairs at 3.65 Å, half at 3.69 Å and half of the Mn–Mn pairs at 4.94 Å", "energy_meV_per_magnetic_atom": 5.3}, {"order": "spins opposed in 1/4 of the Mn–V pairs at 2.98 Å, 1/4 at 3.10 Å, 1/4 of the V–V pairs at 3.65 Å, half at 3.69 Å and half of the Mn–Mn pairs at 4.94 Å", "energy_meV_per_magnetic_atom": 10.9}, {"order": "spins opposed in half of the Mn–V pairs at 2.98 Å, half at 3.10 Å, all of the V–V pairs at 3.65 Å, all at 3.69 Å and all of the Mn–Mn pairs at 4.94 Å (0.7 μB on V)", "energy_meV_per_magnetic_atom": 41}, {"order": "Mn opposed to V (spins opposed in all of the Mn–V pairs at 2.98 Å, all at 3.10 Å, none of the V–V pairs at 3.65 Å, none at 3.69 Å and none of the Mn–Mn pairs at 4.94 Å) (0.7 μB on V)", "energy_meV_per_magnetic_atom": 44}]}, "structure": {"cell": {"a": 5.234, "b": 7.384, "c": 5.077}, "sites": [["Mn", "4c", 0.0524, 0.25, 0.487], ["V", "4a", 0, 0, 0], ["O", "4c", 0.451, 0.25, 0.6203], ["O", "8d", 0.1968, 0.5617, 0.685]], "relaxed_in": "r²SCAN", "starting_structure": "a calculated one from the Materials Project"}, "measured": ["The measured magnetic order of its Mn atoms is antiferromagnetic, either a helix or a spin-density wave, at 1.7 K, by neutron diffraction, on a powder (Markkula et al., Physical Review B, 2011).", "A real order can be non-collinear, or repeat over a longer distance than any of the few arrangements that are calculated."], "ground_state": {"method": "r²SCAN", "program": "dft", "energy_above_hull_meV_per_atom": 51}, "notes_on_the_results": {"notes": ["By their coarse meshes of k-points, the list's energies can be several meV off.", "In r²SCAN+U the crystal comes out antiferromagnetic instead.", "Another structure of this formula, one from OQMD in space group R-3, lies 47 meV per atom below the crystal.", "The magnetic order is undecided, since the lowest states are too close to rank with confidence. One of them has opposed spins and no net moment, and the values are for another. The pairs that O bridges at over 140° are V–O–V at 3.65 Å (142°) and 3.69 Å (141°); and Mn–O–Mn at 4.94 Å (153°).", "This is the lowest state found from 14 collinear starts. The list's distances and energies, per Mn or V atom, are from rougher runs with fewer k-points, on the structure relaxed from parallel spins. With the two compared states relaxed and with the full k-points, the best other state lies 1.1 meV per Mn or V atom higher. The list leaves out further states, from +11.8 up.", "It is a half-metal, with its gap in the minority spin."]}}